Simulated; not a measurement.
{"formula": "GeSi", "space_group": "P-6m2", "property": "elastic stiffness", "method": {"name": "r²SCAN, from the stresses under strains of about 1% with the atoms relaxed, at 0 K", "program": "dft", "known_error": "In our tests of r²SCAN on semiconductors and insulators without moments, the bulk modulus was typically 6% from the measured one (167 crystals), and the shear modulus 4%, mostly too high (57)."}, "notes": ["The constants are the independent ones, in Voigt's notation, with x along a and y in the plane of a and b.", "The first three moduli are a polycrystal's, as Hill's means of Reuss's and Voigt's bounds, and they give the sound speeds and the Debye temperature. The hydrostatic bulk modulus is a single crystal's, in the limit of zero pressure. The minimum conductivity is Cahill's estimate of what vibrations alone would carry in the same solid fully disordered, at high temperature, and isn't the crystal's.", "An elastically stable crystal can still have unstable vibrations."], "caution": "The crystal's structure or ground state is in some doubt; see the notes after the results.", "structure": {"cell": {"a": 3.907, "c": 6.454}, "sites": [["Ge", "2g", 0, 0, 0.191], ["Si", "2h", "1/3", "2/3", 0.3166]], "relaxed_in": "r²SCAN", "starting_structure": "a calculated one from the Alexandria database"}, "values": {"bulk_modulus_GPa": 84.3, "shear_modulus_GPa": 62.8, "young_modulus_GPa": 151, "poisson_ratio": 0.2, "elastically_stable": true, "elastic_constants_GPa": {"C11": 179, "C12": 44.9, "C13": 26.7, "C33": 204, "C44": 49.7}, "density_g_per_cm3": 3.92, "hydrostatic_bulk_modulus_GPa": 84.3, "bulk_modulus_bounds_GPa": [84.3, 84.3], "shear_modulus_bounds_GPa": [61.4, 64.2], "universal_anisotropy_index": 0.23, "bulk_over_shear_modulus": 1.34, "young_moduli_along_x_y_z_GPa": [166, 166, 197], "linear_compressibilities_along_x_y_z_per_TPa": [4.0, 4.0, 3.86], "longitudinal_sound_speed_km_per_s": 6.55, "transverse_sound_speed_km_per_s": 4.0, "mean_sound_speed_km_per_s": 4.42, "debye_temperature_K": 475, "minimum_lattice_thermal_conductivity_W_per_m_K": 1.1}, "ground_state": {"method": "r²SCAN", "program": "dft", "energy_above_hull_meV_per_atom": 24, "magnetic_order": "none"}, "notes_on_the_results": {"notes": ["The remaining notes are on the crystal's structure and ground state.", "Another structure of this formula, one from the Materials Project in space group P2_1, lies 16 meV per atom below the crystal.", "At its size, the gap in r²SCAN is typically 20 to 40% too narrow, by our tests, and can be under half the real one."]}, "run_times": {"this_property": ["r²SCAN relaxation in a fixed cell for the elastic constants, 2 runs (4 atoms, 847 k-points, 3 steps): 25 to 27 s each on 4 vCPUs (Intel Xeon).", "r²SCAN relaxation in a fixed cell for the elastic constants, 2 runs (4 atoms, 847 k-points, 4 steps): 19 to 24 s each on 16 vCPUs (Intel Xeon).", "Together these used 15 vCPU-minutes."]}}